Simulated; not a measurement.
{"formula": "LiCuPu2O8", "space_group": "Cmmm", "property": "orbital make-up of the electronic states", "method": {"name": "r²SCAN+U (U = 1 eV on Pu), with Löwdin's projections of the states", "program": "dft", "known_error": "We haven't tested it with a U on an f shell, and without a U another choice of orbitals often changes a share by 10 to 60% of itself, and typically moves a centre by 0.1 eV, or by 0.3 for an early metal's d and 0.7 for a metal's p."}, "notes": ["The DFT code projects the states on free atoms' orbitals, made orthogonal by Löwdin's method, and our own script averages over energy, so counts and shares are approximate.", "A shell's centre is the mean energy of the middle 80% of its filled states, over all its element's atoms, and its marks are the means around their 10% and 90% points. Its count includes its share of the bonds, so a formally empty shell has one too.", "What a shell has below the lowest energy that is counted, as in the 2s bands of N, O and F, is left out, so its count can be short.", "Energies are from the Fermi level, and states are counted down to −12 eV. A shell may have gaps between its marks, so its centre is a mean and needn't be a level. Weight in a distant band can pull a mark far out, and the centre too.", "The U lowers the filled states of the shell that it acts on and raises the empty ones, so these figures depend on its size.", "In reality the 5f states of Pu are much changed by spin–orbit coupling and by correlation, which are left out, so their figures are only a rough guide.", "Densities of states are of both spins, and are converged to about 5%, except beside narrow peaks and in dips. Those at the Fermi level are averaged over about 0.1 eV, so beside a steep edge they take in its tail.", "The rest of the states lies in shells that aren't named, such as most elements' outer s, or in no orbital, as between the atoms. Most metals' empty p shells aren't projected on, so their neighbours' counts and shares take in part of that weight.", "The d shell of Pu is wide enough to take in part of the neighbours' states, so its weight in the filled states and at the Fermi level can be too high.", "The remaining notes are on the crystal's structure and ground state.", "r²SCAN+U can choose the wrong magnetic order, or give one to a crystal that really has none."], "caution": "The crystal's structure or ground state is in some doubt; see the notes after the results.", "structure": {"cell": {"a": 6.39, "b": 6.47, "c": 6.927}, "sites": [["Li", "2a", 0, 0, 0], ["Cu", "2d", 0, 0, 0.5], ["Pu", "4l", 0, 0.5, 0.247], ["O", "4g", 0.3038, 0, 0], ["O", "4h", 0.2929, 0, 0.5], ["O", "8n", 0, 0.2156, 0.2514]], "relaxed_in": "r²SCAN+U (U = 1 eV on Pu)", "starting_structure": "a calculated one from the Alexandria database"}, "values": {"filled_shells": {"Cu 3d": {"electrons_per_atom": 9.2, "centre_eV": -2.35, "lower_mark_eV": -4.7, "upper_mark_eV": -0.8}, "Pu 6d": {"electrons_per_atom": 1.5, "centre_eV": -4.15, "lower_mark_eV": -5.4, "upper_mark_eV": -2.2}, "Pu 5f": {"electrons_per_atom": 4.7, "centre_eV": -2.41, "lower_mark_eV": -4.1, "upper_mark_eV": -0.9}, "O 2p": {"electrons_per_atom": 4.5, "centre_eV": -3.1, "lower_mark_eV": -5.0, "upper_mark_eV": -1.1}}, "states_at_the_fermi_level_per_eV_per_atom": 0.033, "mean_states_per_eV_per_atom_in_ranges_from_the_fermi_level": {"−1.5 to 0 eV": 0.64, "−0.3 to 0 eV": 0.045, "0 to 0.3 eV": 0.053, "0 to 1.5 eV": 0.24}, "shares_at_the_fermi_level_percent": {"Pu 5f": 55, "O 2p": 33, "Pu 6d": 3, "Cu 3d": 3, "the rest": 6}, "states_at_the_fermi_level_per_eV_per_atom_of_its_element": {"Cu 3d": 0.011, "Pu 6d": 0.006, "Pu 5f": 0.11, "O 2p": 0.017}}, "ground_state": {"method": "r²SCAN+U", "program": "dft", "energy_above_hull_meV_per_atom": 155, "magnetic_order": "antiferromagnetic"}, "notes_on_the_results": {"notes": ["Within 1.5 eV of the Fermi level the density of states, per eV and atom and averaged over about 0.1 eV, is highest (1.15) at the lower end of that range. Within 1.5 eV of the Fermi level it is lowest (0.031) at −0.05 eV.", "The remaining notes are on the crystal's structure and ground state.", "The ground state's moments on plutonium are the spins alone, without the orbital moments that spin–orbit coupling brings. The real moments on plutonium, and their order, may be quite different, or they may vanish.", "The electrons with a U may settle in several states, and this is the lowest that a search found in this cell.", "The crystal comes out as a metal with its U, which suits insulators: a U favours moments, and an order of charges or orbitals that would open a gap can be missed."]}, "run_times": {"this_property": ["r²SCAN+U single point with density of states (24 atoms, 180 k-points, 1,100-point k-mesh for the density of states, spin-polarised): 1.8 min on 16 vCPUs (Intel Xeon)."]}}